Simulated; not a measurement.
{"material": "amorphous Al₀.₆Ga₀.₄O₁.₅ on SiGe₃", "family": "amorphous insulators on silicon, germanium and other cubic channels", "design": {"channel": "SiGe3", "host": "Al", "guest": "Ga", "share": 0.4, "nitrogen": 0}, "what": "one periodic stack of amorphous Al₀.₆Ga₀.₄O₁.₅ and SiGe₃(001), with two interfaces", "formula": "Al36Ga24Ge64O106Si24", "method": "A stack is periodic, with two abrupt interfaces on SiGe₃(001), and has no native oxide, interlayer, hydrogen or fixed charge. The insulator has just enough extra anions to take the electrons of the faces' cut bonds. The channel is an unstrained, ordered cell of eight atoms, and not a random alloy. The insulator was melted and quenched between the faces by the learned potential PET-MAD, with every mass set to 25 u, under restraints that keep the channel whole, its back bonds free of anions, the anions apart and the film unpolarised. Then r²SCAN relaxed it for up to about eight steps at one k-point, with the channel's inner planes held, and lined up the two sides by the potentials at their atoms. The insulator's edges are medians over 6 cells of the glass alone, which PET-MAD quenched and r²SCAN relaxed. They are from PBE0 with 1/ε∞ of exact exchange, in one snapshot of PET-MAD's zero-point and 300 K vibrations. The channel's edges are HSE06's at r²SCAN's lattice, with the valence edge raised as spin–orbit coupling raises r²SCAN's. The code is our DFT code, but for the channel's lattice and spin–orbit shift and the glass's ε∞, which are VASP's.", "check_against_measurements": {"summary": "This method failed its check, against internal photoemission from one group on 12 channels and photoemission from seven groups on silicon. Between channels, a change in the insulator's conduction edge over the channel's valence edge was 0.68 eV off (root mean square), where 0.5 was allowed and predicting no change gives 0.70. A change of insulator was 0.69 eV off for electrons, against 0.64, and 0.87 for holes, against 0.92. Without silica, both were about twice as far off as predicting no change. Against internal photoemission, the conduction edges of insulators other than silica lay 0.5 eV too low on silicon, on average, and 0.5 eV too high on germanium. Barriers for holes were 0.7 eV too high on average, and Al₂O₃'s and HfO₂'s on silicon 0.9 to 2.3 eV too high. Nine of the alloy channels weren't compared, SiGe among them. The channel's gap, which the barrier for electrons subtracts, is unchecked, as are the density, the permittivity and the bonds.", "properties": {}}, "caveats": ["The potential feels no long-range field, and it sets where the ions near the interface end up, and so the interface's dipole. Melting eight pairs again in r²SCAN moved their mean barriers by up to 0.7 eV, and the standard errors leave that out.", "A stack has a gap if r²SCAN gives it over 0.3 eV at its one k-point. The others are averaged in, and the mean is unsound if they are the majority.", "By our own rule, a cell is partly crystallised if its cations' strongest Bragg peak is over half a perfect crystal's. Glassy ones have 0.15 to 0.4 of it, and some lie between.", "The hybrid's gaps of these glasses can miss those of real films by about 2 eV either way. Silica's is 9.9 eV against a measured 8.9 (Afanas'ev and Stesmans, 2000)."], "this_stack": {"electron_barrier_ev": 0.93, "hole_barrier_ev": 4.339, "r2scan_gap_at_one_k_point_ev": 0.067}, "mean_of_all_stacks": {"electron_barrier_ev": 1.166, "hole_barrier_ev": 4.102, "percent_with_a_gap": 90.0}, "partly_crystallised": false, "strongest_bragg_peak_of_the_cations": 0.133, "mean_atom_of_the_channel_faces": {"bonds_to_insulator_anions": 2.062, "bonds_to_insulator_cations": 0.188, "bonds_along_the_face": 0.0, "share_with_under_four_bonds": 0.0}, "largest_force_left_ev_angstrom": 0.14, "quench_ps": 13.8, "structure_from_learned_potential": {"lattice_angstrom": [[11.229, 0.0, 0.0], [0.0, 11.229, 0.0], [0.0, 0.0, 32.467]], "sites_fractional": [["Ge", 0.03, 0.0176, 0.4352], ["Ge", 0.2473, 0.2305, 0.4362], ["Ge", 0.9847, 0.4781, 0.4279], ["Ge", 0.2702, 0.7813, 0.4327], ["Ge", 0.4918, 0.9763, 0.4257], ["Ge", 0.771, 0.2726, 0.4317], ["Ge", 0.5313, 0.5383, 0.4365], ["Ge", 0.7392, 0.7469, 0.4241], ["Ge", 0.3757, 0.123, 0.3883], ["Ge", 0.3729, 0.6232, 0.3922], ["Ge", 0.877, 0.1206, 0.3917], ["Ge", 0.8748, 0.6208, 0.3862], ["Si", 0.1318, 0.367, 0.3903], ["Si", 0.1301, 0.8825, 0.3881], ["Si", 0.6279, 0.386, 0.3912], ["Si", 0.6234, 0.8718, 0.3811], ["Si", 0.2507, 0.0022, 0.3454], ["Si", 0.2493, 0.4971, 0.3485], ["Si", 0.7515, 0.0009, 0.3462], ["Si", 0.7483, 0.4986, 0.3454], ["Ge", 0.0023, 0.2484, 0.3472], ["Ge", 0.0039, 0.753, 0.3471], ["Ge", 0.5037, 0.2556, 0.3484], ["Ge", 0.4941, 0.7448, 0.3446], ["Ge", 0.1264, 0.1236, 0.3026], ["Ge", 0.3736, 0.3764, 0.3026], ["Ge", 0.1264, 0.6236, 0.3026], ["Ge", 0.3736, 0.8764, 0.3026], ["Ge", 0.6264, 0.1236, 0.3026], ["Ge", 0.8736, 0.3764, 0.3026], ["Ge", 0.6264, 0.6236, 0.3026], ["Ge", 0.8736, 0.8764, 0.3026], ["Ge", 0.0014, 0.9986, 0.2584], ["Ge", 0.2486, 0.2514, 0.2584], ["Ge", 0.0014, 0.4986, 0.2584], ["Ge", 0.2486, 0.7514, 0.2584], ["Ge", 0.5014, 0.9986, 0.2584], ["Ge", 0.7486, 0.2514, 0.2584], ["Ge", 0.5014, 0.4986, 0.2584], ["Ge", 0.7486, 0.7514, 0.2584], ["Ge", 0.3736, 0.1236, 0.2152], ["Ge", 0.3736, 0.6236, 0.2152], ["Ge", 0.8736, 0.1236, 0.2152], ["Ge", 0.8736, 0.6236, 0.2152], ["Si", 0.1264, 0.3764, 0.2152], ["Si", 0.1264, 0.8764, 0.2152], ["Si", 0.6264, 0.3764, 0.2152], ["Si", 0.6264, 0.8764, 0.2152], ["Si", 0.2486, 0.9986, 0.1729], ["Si", 0.2486, 0.4986, 0.1729], ["Si", 0.7486, 0.9986, 0.1729], ["Si", 0.7486, 0.4986, 0.1729], ["Ge", 0.0014, 0.2514, 0.1729], ["Ge", 0.0014, 0.7514, 0.1729], ["Ge", 0.5014, 0.2514, 0.1729], ["Ge", 0.5014, 0.7514, 0.1729], ["Ge", 0.1264, 0.1236, 0.1297], ["Ge", 0.3736, 0.3764, 0.1297], ["Ge", 0.1264, 0.6236, 0.1297], ["Ge", 0.3736, 0.8764, 0.1297], ["Ge", 0.6264, 0.1236, 0.1297], ["Ge", 0.8736, 0.3764, 0.1297], ["Ge", 0.6264, 0.6236, 0.1297], ["Ge", 0.8736, 0.8764, 0.1297], ["Ge", 0.9988, 0.0038, 0.0858], ["Ge", 0.2514, 0.2533, 0.0846], ["Ge", 0.998, 0.5039, 0.0871], ["Ge", 0.2526, 0.7481, 0.087], ["Ge", 0.5069, 0.0056, 0.0831], ["Ge", 0.7452, 0.2524, 0.0839], ["Ge", 0.4954, 0.5049, 0.0841], ["Ge", 0.7485, 0.7519, 0.0849], ["Ge", 0.384, 0.1383, 0.0393], ["Ge", 0.3568, 0.6166, 0.0399], ["Ge", 0.8541, 0.105, 0.041], ["Ge", 0.8771, 0.6276, 0.0425], ["Si", 0.124, 0.3836, 0.0464], ["Si", 0.1389, 0.8843, 0.0476], ["Si", 0.6245, 0.3878, 0.0412], ["Si", 0.6403, 0.8842, 0.0399], ["Si", 0.2772, 0.9865, 0.0043], ["Si", 0.2102, 0.4819, 0.9881], ["Si", 0.7859, 0.9066, 0.984], ["Si", 0.7803, 0.4772, 0.0018], ["Ge", 0.9803, 0.2599, 0.0092], ["Ge", 0.0079, 0.7683, 0.0054], ["Ge", 0.5167, 0.2607, 0.991], ["Ge", 0.4832, 0.7716, 0.0071], ["O", 0.8781, 0.5953, 0.6543], ["Ga", 0.0076, 0.0122, 0.6226], ["O", 0.4478, 0.7324, 0.5352], ["O", 0.2058, 0.6152, 0.5407], ["Al", 0.87, 0.7399, 0.6666], ["Al", 0.9063, 0.637, 0.8368], ["O", 0.7522, 0.5209, 0.9557], ["O", 0.698, 0.21, 0.6468], ["Al", 0.2582, 0.4804, 0.8522], ["O", 0.9607, 0.7577, 0.5252], ["O", 0.7219, 0.2254, 0.4807], ["O", 0.7745, 0.0017, 0.9457], ["O", 0.3165, 0.62, 0.8296], ["O", 0.7892, 0.1446, 0.8879], ["Ga", 0.2845, 0.7708, 0.535], ["O", 0.3168, 0.1898, 0.5581], ["O", 0.9562, 0.9949, 0.8335], ["Ga", 0.0168, 0.4636, 0.599], ["O", 0.2313, 0.0475, 0.9628], ["O", 0.1715, 0.706, 0.684], ["O", 0.9919, 0.7694, 0.8294], ["O", 0.1491, 0.1136, 0.4548], ["Ga", 0.2403, 0.0565, 0.6508], ["Al", 0.4049, 0.3074, 0.8036], ["Al", 0.7664, 0.0872, 0.7621], ["O", 0.9503, 0.8153, 0.7084], ["Ga", 0.5253, 0.9894, 0.8071], ["O", 0.5896, 0.5982, 0.6646], ["Al", 0.6503, 0.4515, 0.6611], ["O", 0.3619, 0.6375, 0.6127], ["O", 0.1494, 0.5447, 0.6268], ["Al", 0.1059, 0.0082, 0.5242], ["O", 0.4244, 0.4483, 0.7738], ["Ga", 0.676, 0.4245, 0.8224], ["Ga", 0.2682, 0.5072, 0.5791], ["O", 0.2697, 0.5813, 0.9529], ["Ga", 0.0777, 0.6549, 0.5048], ["O", 0.3214, 0.2927, 0.4781], ["O", 0.2342, 0.8886, 0.8341], ["O", 0.1627, 0.7371, 0.8892], ["O", 0.772, 0.4164, 0.6957], ["O", 0.009, 0.9598, 0.5661], ["O", 0.6964, 0.4686, 0.8778], ["Al", 0.8161, 0.8804, 0.7258], ["Ga", 0.6951, 0.3233, 0.5257], ["Al", 0.5855, 0.7095, 0.7042], ["O", 0.8243, 0.8393, 0.455], ["O", 0.7126, 0.4181, 0.6134], ["O", 0.9265, 0.3811, 0.897], ["O", 0.9174, 0.833, 0.6258], ["O", 0.4854, 0.3187, 0.9387], ["O", 0.9134, 0.5557, 0.5698], ["O", 0.7717, 0.7782, 0.9623], ["Al", 0.4888, 0.9235, 0.6486], ["O", 0.5505, 0.8435, 0.8219], ["O", 0.0438, 0.988, 0.9057], ["Al", 0.3868, 0.4536, 0.9366], ["O", 0.8164, 0.8726, 0.8761], ["O", 0.3015, 0.4759, 0.694], ["O", 0.5634, 0.596, 0.8309], ["Ga", 0.3761, 0.0331, 0.5625], ["Al", 0.8099, 0.2726, 0.6169], ["O", 0.4095, 0.4455, 0.5568], ["O", 0.4141, 0.8135, 0.8978], ["O", 0.3972, 0.0036, 0.7725], ["O", 0.2515, 0.3654, 0.8154], ["O", 0.5807, 0.0401, 0.4625], ["O", 0.5535, 0.8367, 0.6079], ["Al", 0.8337, 0.8705, 0.5077], ["Al", 0.8232, 0.4919, 0.9097], ["O", 0.4758, 0.7896, 0.6767], ["O", 0.1994, 0.761, 0.4823], ["Al", 0.9127, 0.4611, 0.6788], ["O", 0.6746, 0.1984, 0.7356], ["O", 0.0455, 0.7133, 0.9574], ["O", 0.375, 0.887, 0.9946], ["O", 0.9386, 0.3622, 0.6349], ["Al", 0.8617, 0.8631, 0.8218], ["Al", 0.0727, 0.3633, 0.9189], ["O", 0.8675, 0.3643, 0.9955], ["O", 0.0272, 0.2466, 0.8329], ["O", 0.6383, 0.6497, 0.4502], ["Ga", 0.5021, 0.7377, 0.9354], ["O", 0.1659, 0.0999, 0.8009], ["Ga", 0.8857, 0.015, 0.8914], ["Al", 0.6776, 0.19, 0.8487], ["Al", 0.6284, 0.0862, 0.5103], ["Ga", 0.4414, 0.595, 0.7915], ["O", 0.1685, 0.2417, 0.8976], ["O", 0.2552, 0.9492, 0.5343], ["O", 0.5254, 0.988, 0.5431], ["O", 0.1747, 0.8969, 0.7468], ["O", 0.5489, 0.6873, 0.7574], ["O", 0.1148, 0.9482, 0.6619], ["O", 0.4902, 0.5666, 0.9255], ["Al", 0.1069, 0.8431, 0.7042], ["O", 0.3681, 0.9904, 0.6201], ["O", 0.0401, 0.4797, 0.7064], ["O", 0.1501, 0.3797, 0.5746], ["Al", 0.783, 0.7538, 0.91], ["Al", 0.5721, 0.8314, 0.5526], ["Ga", 0.9978, 0.7941, 0.5788], ["O", 0.4754, 0.5068, 0.485], ["O", 0.1372, 0.495, 0.8861], ["Al", 0.4595, 0.2677, 0.884], ["Ga", 0.4138, 0.1012, 0.7249], ["O", 0.638, 0.7162, 0.8985], ["O", 0.5978, 0.6214, 0.5812], ["O", 0.9157, 0.4944, 0.8209], ["Al", 0.67, 0.1205, 0.6868], ["O", 0.0019, 0.9633, 0.4858], ["O", 0.0838, 0.473, 0.9598], ["Ga", 0.4044, 0.3871, 0.7204], ["O", 0.1422, 0.1298, 0.6142], ["Al", 0.0076, 0.1173, 0.8028], ["O", 0.3688, 0.1915, 0.8442], ["Al", 0.1649, 0.5373, 0.6856], ["Ga", 0.0879, 0.8678, 0.8632], ["Ga", 0.4072, 0.3013, 0.5257], ["O", 0.369, 0.4104, 0.8836], ["O", 0.4199, 0.2441, 0.7526], ["O", 0.6352, 0.1673, 0.9765], ["O", 0.5731, 0.1511, 0.8898], ["O", 0.5296, 0.0395, 0.6858], ["Ga", 0.7504, 0.5397, 0.5767], ["O", 0.2875, 0.1346, 0.6946], ["Ga", 0.1991, 0.2237, 0.8405], ["Al", 0.6755, 0.3539, 0.7324], ["O", 0.9071, 0.1424, 0.7654], ["Al", 0.1321, 0.6201, 0.9257], ["O", 0.1646, 0.7923, 0.5879], ["O", 0.057, 0.5353, 0.4706], ["O", 0.3872, 0.8768, 0.4496], ["Al", 0.5129, 0.6834, 0.6243], ["O", 0.7829, 0.7163, 0.8135], ["O", 0.0311, 0.2334, 0.9565], ["O", 0.7326, 0.7705, 0.6989], ["Al", 0.5197, 0.5599, 0.5351], ["O", 0.7837, 0.0298, 0.5232], ["O", 0.6708, 0.4812, 0.5291], ["O", 0.8807, 0.3757, 0.4493], ["O", 0.7926, 0.9212, 0.7766], ["O", 0.8138, 0.269, 0.5601], ["Al", 0.631, 0.723, 0.8054], ["O", 0.0605, 0.159, 0.5363], ["O", 0.6728, 0.4592, 0.7701], ["O", 0.7703, 0.0174, 0.7078], ["Al", 0.587, 0.5769, 0.8847], ["Al", 0.6816, 0.1208, 0.9293], ["O", 0.5523, 0.3772, 0.6962], ["O", 0.8748, 0.6338, 0.8917], ["Ga", 0.8943, 0.1218, 0.5524], ["Ga", 0.308, 0.7617, 0.8629], ["O", 0.7118, 0.8066, 0.533], ["O", 0.5566, 0.2271, 0.5314], ["O", 0.8933, 0.1222, 0.6106], ["Al", 0.1635, 0.2237, 0.5715], ["O", 0.9252, 0.9081, 0.998], ["Ga", 0.1226, 0.1149, 0.9315], ["O", 0.7794, 0.294, 0.8277], ["O", 0.6538, 0.0881, 0.8072], ["Al", 0.92, 0.3537, 0.8415], ["Al", 0.2416, 0.9678, 0.7867], ["O", 0.3052, 0.3785, 0.9766], ["Ga", 0.22, 0.7041, 0.6298], ["O", 0.5479, 0.315, 0.8355]]}, "structure_after_r2scan": {"lattice_angstrom": [[11.229, 0.0, 0.0], [0.0, 11.229, 0.0], [0.0, 0.0, 32.467]], "sites_fractional": [["Ge", 0.032, 0.0191, 0.4336], ["Ge", 0.2429, 0.2348, 0.4332], ["Ge", 0.9849, 0.4769, 0.4291], ["Ge", 0.2702, 0.7818, 0.426], ["Ge", 0.4865, 0.9761, 0.4249], ["Ge", 0.77, 0.2745, 0.4311], ["Ge", 0.5311, 0.5335, 0.4362], ["Ge", 0.733, 0.7476, 0.4263], ["Ge", 0.3743, 0.1245, 0.3875], ["Ge", 0.3744, 0.6193, 0.3913], ["Ge", 0.8739, 0.1191, 0.3927], ["Ge", 0.8746, 0.624, 0.389], ["Si", 0.1285, 0.3699, 0.3892], ["Si", 0.1281, 0.8858, 0.3856], ["Si", 0.6293, 0.3863, 0.3905], ["Si", 0.6222, 0.8717, 0.3821], ["Si", 0.2517, 0.0039, 0.344], ["Si", 0.2484, 0.4969, 0.3473], ["Si", 0.7505, 0.9998, 0.3461], ["Si", 0.7507, 0.5015, 0.3457], ["Ge", 0.9999, 0.2467, 0.3471], ["Ge", 0.0021, 0.7518, 0.3465], ["Ge", 0.5045, 0.2557, 0.3475], ["Ge", 0.4949, 0.7449, 0.3444], ["Ge", 0.1264, 0.1236, 0.3026], ["Ge", 0.3736, 0.3764, 0.3026], ["Ge", 0.1264, 0.6236, 0.3026], ["Ge", 0.3736, 0.8764, 0.3026], ["Ge", 0.6264, 0.1236, 0.3026], ["Ge", 0.8736, 0.3764, 0.3026], ["Ge", 0.6264, 0.6236, 0.3026], ["Ge", 0.8736, 0.8764, 0.3026], ["Ge", 0.0014, 0.9986, 0.2584], ["Ge", 0.2486, 0.2514, 0.2584], ["Ge", 0.0014, 0.4986, 0.2584], ["Ge", 0.2486, 0.7514, 0.2584], ["Ge", 0.5014, 0.9986, 0.2584], ["Ge", 0.7486, 0.2514, 0.2584], ["Ge", 0.5014, 0.4986, 0.2584], ["Ge", 0.7486, 0.7514, 0.2584], ["Ge", 0.3736, 0.1236, 0.2152], ["Ge", 0.3736, 0.6236, 0.2152], ["Ge", 0.8736, 0.1236, 0.2152], ["Ge", 0.8736, 0.6236, 0.2152], ["Si", 0.1264, 0.3764, 0.2152], ["Si", 0.1264, 0.8764, 0.2152], ["Si", 0.6264, 0.3764, 0.2152], ["Si", 0.6264, 0.8764, 0.2152], ["Si", 0.2486, 0.9986, 0.1729], ["Si", 0.2486, 0.4986, 0.1729], ["Si", 0.7486, 0.9986, 0.1729], ["Si", 0.7486, 0.4986, 0.1729], ["Ge", 0.0014, 0.2514, 0.1729], ["Ge", 0.0014, 0.7514, 0.1729], ["Ge", 0.5014, 0.2514, 0.1729], ["Ge", 0.5014, 0.7514, 0.1729], ["Ge", 0.1264, 0.1236, 0.1297], ["Ge", 0.3736, 0.3764, 0.1297], ["Ge", 0.1264, 0.6236, 0.1297], ["Ge", 0.3736, 0.8764, 0.1297], ["Ge", 0.6264, 0.1236, 0.1297], ["Ge", 0.8736, 0.3764, 0.1297], ["Ge", 0.6264, 0.6236, 0.1297], ["Ge", 0.8736, 0.8764, 0.1297], ["Ge", 0.0041, 0.9943, 0.0867], ["Ge", 0.2516, 0.2519, 0.0848], ["Ge", 0.9967, 0.502, 0.0871], ["Ge", 0.2536, 0.746, 0.0867], ["Ge", 0.5051, 0.005, 0.0827], ["Ge", 0.7391, 0.2528, 0.084], ["Ge", 0.4935, 0.5034, 0.0839], ["Ge", 0.7481, 0.7498, 0.085], ["Ge", 0.3772, 0.1332, 0.0381], ["Ge", 0.3513, 0.6102, 0.0388], ["Ge", 0.8668, 0.1111, 0.046], ["Ge", 0.8721, 0.6211, 0.0417], ["Si", 0.1218, 0.3802, 0.0466], ["Si", 0.1371, 0.8764, 0.0459], ["Si", 0.6177, 0.3834, 0.0397], ["Si", 0.6335, 0.8762, 0.0397], ["Si", 0.2721, 0.9806, 0.0033], ["Si", 0.2032, 0.4738, 0.9876], ["Si", 0.7744, 0.8906, 0.9835], ["Si", 0.7749, 0.4694, 0.0016], ["Ge", 0.9799, 0.2578, 0.0088], ["Ge", 0.002, 0.7605, 0.0052], ["Ge", 0.5111, 0.2512, 0.9903], ["Ge", 0.4769, 0.7652, 0.0056], ["O", 0.8064, 0.583, 0.6475], ["Ga", 0.9511, 0.9586, 0.6184], ["O", 0.4556, 0.726, 0.5316], ["O", 0.2027, 0.6315, 0.5403], ["Al", 0.8215, 0.7263, 0.6643], ["Al", 0.8882, 0.616, 0.8348], ["O", 0.7447, 0.5068, 0.9549], ["O", 0.6805, 0.1859, 0.6451], ["Al", 0.2415, 0.4607, 0.8516], ["O", 0.9474, 0.7441, 0.5202], ["O", 0.7118, 0.2314, 0.4793], ["O", 0.7631, 0.9871, 0.9454], ["O", 0.2971, 0.6001, 0.8292], ["O", 0.7729, 0.1217, 0.8854], ["Ga", 0.2984, 0.7667, 0.5231], ["O", 0.3094, 0.1804, 0.5521], ["O", 0.9469, 0.9698, 0.8321], ["Ga", 0.0096, 0.4449, 0.5963], ["O", 0.2233, 0.0348, 0.9609], ["O", 0.1499, 0.6983, 0.6808], ["O", 0.9741, 0.7459, 0.8264], ["O", 0.1431, 0.1216, 0.4516], ["Ga", 0.2004, 0.0485, 0.6478], ["Al", 0.3874, 0.2883, 0.8024], ["Al", 0.7435, 0.0702, 0.7613], ["O", 0.917, 0.7964, 0.7029], ["Ga", 0.4984, 0.9746, 0.8069], ["O", 0.5518, 0.584, 0.666], ["Al", 0.6198, 0.4403, 0.6605], ["O", 0.3364, 0.6398, 0.61], ["O", 0.1347, 0.5286, 0.6244], ["Al", 0.087, 0.9845, 0.5271], ["O", 0.4077, 0.4295, 0.7733], ["Ga", 0.6614, 0.4054, 0.8215], ["Ga", 0.2571, 0.5077, 0.5746], ["O", 0.2584, 0.5686, 0.9502], ["Ga", 0.0773, 0.6603, 0.5011], ["O", 0.3157, 0.299, 0.4753], ["O", 0.2166, 0.8676, 0.8306], ["O", 0.1428, 0.7225, 0.8876], ["O", 0.7442, 0.4019, 0.6938], ["O", 0.963, 0.9447, 0.5598], ["O", 0.6823, 0.45, 0.877], ["Al", 0.7893, 0.8614, 0.7259], ["Ga", 0.6908, 0.3242, 0.5255], ["Al", 0.5501, 0.6966, 0.7051], ["O", 0.7971, 0.8486, 0.4595], ["O", 0.6831, 0.3973, 0.6135], ["O", 0.9133, 0.3613, 0.8961], ["O", 0.8601, 0.8125, 0.6209], ["O", 0.4731, 0.3023, 0.9372], ["O", 0.9019, 0.5596, 0.575], ["O", 0.7637, 0.7625, 0.9617], ["Al", 0.4577, 0.9144, 0.6481], ["O", 0.5311, 0.8306, 0.8223], ["O", 0.031, 0.9748, 0.9048], ["Al", 0.3753, 0.4378, 0.9354], ["O", 0.806, 0.8527, 0.8758], ["O", 0.266, 0.4594, 0.697], ["O", 0.5444, 0.579, 0.831], ["Ga", 0.3617, 0.0247, 0.5624], ["Al", 0.7903, 0.2533, 0.6159], ["O", 0.3983, 0.443, 0.5551], ["O", 0.3965, 0.7919, 0.8965], ["O", 0.3743, 0.9814, 0.7706], ["O", 0.2347, 0.3457, 0.8148], ["O", 0.5591, 0.048, 0.464], ["O", 0.531, 0.8297, 0.6087], ["Al", 0.829, 0.8728, 0.5115], ["Al", 0.8105, 0.4729, 0.9085], ["O", 0.4463, 0.7799, 0.6762], ["O", 0.201, 0.7529, 0.4758], ["Al", 0.8753, 0.4579, 0.673], ["O", 0.6544, 0.1842, 0.7345], ["O", 0.0327, 0.7021, 0.957], ["O", 0.3735, 0.8846, 0.9935], ["O", 0.9138, 0.3576, 0.6313], ["Al", 0.8453, 0.842, 0.821], ["Al", 0.0613, 0.3499, 0.9182], ["O", 0.8625, 0.3563, 0.9962], ["O", 0.0099, 0.225, 0.8315], ["O", 0.6304, 0.6496, 0.4512], ["Ga", 0.4889, 0.7216, 0.9342], ["O", 0.1489, 0.0805, 0.7988], ["Ga", 0.8724, 0.9954, 0.8921], ["Al", 0.6595, 0.1697, 0.8471], ["Al", 0.6176, 0.0878, 0.5103], ["Ga", 0.4216, 0.5758, 0.792], ["O", 0.1539, 0.226, 0.8959], ["O", 0.24, 0.927, 0.537], ["O", 0.5142, 0.9829, 0.5439], ["O", 0.1372, 0.8773, 0.745], ["O", 0.5214, 0.6737, 0.7585], ["O", 0.0721, 0.9397, 0.658], ["O", 0.4807, 0.5497, 0.9262], ["Al", 0.0751, 0.8308, 0.7001], ["O", 0.3391, 0.9802, 0.619], ["O", 0.9994, 0.4982, 0.6988], ["O", 0.1373, 0.3778, 0.5664], ["Al", 0.7714, 0.7337, 0.9097], ["Al", 0.5695, 0.8303, 0.5547], ["Ga", 0.9394, 0.7283, 0.577], ["O", 0.4805, 0.4948, 0.4853], ["O", 0.1217, 0.4786, 0.8852], ["Al", 0.4447, 0.2504, 0.883], ["Ga", 0.3857, 0.0827, 0.7235], ["O", 0.6259, 0.6992, 0.8974], ["O", 0.5793, 0.6119, 0.585], ["O", 0.8958, 0.4723, 0.8198], ["Al", 0.6459, 0.1044, 0.6863], ["O", 0.0051, 0.952, 0.4822], ["O", 0.0748, 0.4609, 0.9591], ["Ga", 0.3776, 0.3732, 0.7202], ["O", 0.1397, 0.1522, 0.6133], ["Al", 0.9906, 0.0959, 0.8013], ["O", 0.354, 0.1715, 0.8428], ["Al", 0.139, 0.5329, 0.6833], ["Ga", 0.0689, 0.8503, 0.8593], ["Ga", 0.4022, 0.2987, 0.5225], ["O", 0.3553, 0.3941, 0.8824], ["O", 0.3909, 0.226, 0.7506], ["O", 0.6279, 0.156, 0.9752], ["O", 0.5577, 0.1336, 0.8891], ["O", 0.5033, 0.0289, 0.6846], ["Ga", 0.7324, 0.533, 0.5853], ["O", 0.2486, 0.0838, 0.698], ["Ga", 0.1821, 0.2027, 0.8389], ["Al", 0.651, 0.339, 0.7311], ["O", 0.8854, 0.1201, 0.7655], ["Al", 0.117, 0.6059, 0.9251], ["O", 0.0871, 0.7759, 0.5941], ["O", 0.0569, 0.5268, 0.4735], ["O", 0.3823, 0.8737, 0.4487], ["Al", 0.4864, 0.6774, 0.625], ["O", 0.7615, 0.6968, 0.8138], ["O", 0.0242, 0.2224, 0.9565], ["O", 0.6976, 0.7557, 0.7], ["Al", 0.5179, 0.5544, 0.5351], ["O", 0.7682, 0.0316, 0.5216], ["O", 0.6703, 0.4821, 0.5331], ["O", 0.8797, 0.3752, 0.45], ["O", 0.774, 0.902, 0.7769], ["O", 0.8072, 0.2623, 0.5599], ["Al", 0.6093, 0.7084, 0.8063], ["O", 0.0535, 0.1407, 0.5356], ["O", 0.6545, 0.442, 0.7693], ["O", 0.7399, 0.9976, 0.7086], ["Al", 0.5738, 0.5593, 0.8844], ["Al", 0.6683, 0.1039, 0.9279], ["O", 0.5251, 0.3608, 0.6954], ["O", 0.8614, 0.6142, 0.8901], ["Ga", 0.8862, 0.1122, 0.552], ["Ga", 0.2884, 0.7441, 0.8615], ["O", 0.7165, 0.8045, 0.5422], ["O", 0.5512, 0.2281, 0.5319], ["O", 0.8784, 0.1049, 0.6103], ["Al", 0.1582, 0.2188, 0.5666], ["O", 0.9113, 0.8977, 0.9995], ["Ga", 0.1106, 0.1004, 0.9307], ["O", 0.7621, 0.2734, 0.827], ["O", 0.6299, 0.0702, 0.8053], ["Al", 0.9033, 0.3319, 0.8407], ["Al", 0.2171, 0.9462, 0.7826], ["O", 0.2963, 0.3679, 0.9763], ["Ga", 0.1878, 0.6965, 0.625], ["O", 0.5313, 0.2966, 0.834]]}, "definitions": "The barrier for holes is the channel's valence edge less the insulator's, and that for electrons is the insulator's conduction edge less the channel's. By our own rule, the glass's valence edge passes over one filled level for every 20 anions, which in oxides usually puts it 0.2 to 0.7 eV under the highest, and with nitrogen can put it further. Its conduction edge passes over up to as many empty levels that are spread over fewer than ten atoms.", "run_times": ["r²SCAN and HSE06 on the channel's crystal in our DFT code (8 atoms): 227 s on 16 vCPUs (AMD EPYC).", "melt, quench and vibrations of the glass with PET-MAD, 6 runs (125 atoms): 2,132 to 4,314 s each on 4 vCPUs (AMD EPYC).", "r²SCAN relaxation of the glass in our DFT code, 6 runs (125 atoms): 94 to 353 s each on 16 vCPUs (AMD EPYC, Intel Xeon).", "levels of the glass in our DFT code, once with HSE06 and twice with dielectric-dependent PBE0, 6 runs (125 atoms): 272 to 484 s each on 16 vCPUs (AMD EPYC, Intel Xeon).", "melt and quench of the insulator on the channel with PET-MAD, 10 runs (254 atoms): 808 to 1,592 s each on 16 vCPUs (AMD EPYC, Intel Xeon).", "r²SCAN relaxation of the stack in our DFT code, 10 runs (254 atoms): 238 to 955 s each on 16 vCPUs (AMD EPYC, Intel Xeon)."]}